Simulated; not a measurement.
{"material": "amorphous SiO₂/largely crystalline HfO₂ with an oxide layer of 50% Nb and 50% Zr, at 10.9×10¹⁴ cations/cm²", "family": "thinner and thicker dipole layers between amorphous silica and largely crystalline hafnia", "design": {"dopant": "Zr", "codopant": "Nb", "share": 50, "cations": 12}, "added_cations_1e14_per_cm2": {"Nb": 5.44, "Zr": 5.44}, "method": "Learned potentials made this structure. NEP89 quenched the two films, and PET-MAD relaxed them, and then, with every mass set to 25 u, melted the middle of the stack at 5000 K, held it at 3200 K for 4.5 ps, cooled it to 1400 K in 9 ps and then to 100 K, and relaxed it. r²SCAN at 500 eV (PAW, Γ point, dipole correction) then relaxed it for up to 12 steps, towards 0.12 eV/Å. Atoms tagged 0 stayed where the potentials put them, and those tagged 2 moved as one body. The undoped stacks' and crystalline oxides' values were calculated beforehand in the DFT code, with the same PAW files. A threshold shift is the vacuum step of a blank, which is the same stack with a layer of HfO₂, less this stack's. The blank's layer has as many cations as this one. What HSE06 adds to the blank is taken from a blank with eight. No cell was tested for whether bonds still join the silica to the hafnia.", "check_against_measurements": "At this dose the method failed its check. With La, Al and Y, mean shifts from the blank were 0.37 V off, where predicting no shift gives 0.29, though the three came out in the measured order. From the stack with no layer, which wasn't the check's zero, they were 0.20 V off. The measured values were interpolated or scaled from other doses, and the other elements and quantities are unchecked at this one. No measured shift was compared for Nb. No measured shift was compared for Zr.", "limits": "There is no silicon channel, gate metal or fixed charge, and the layer was put at the interface by hand. The potentials have no explicit long-range electrostatics. PET-MAD's energies favour large dipoles more than r²SCAN's do, so it probably exaggerates differences between layers. The slab's free faces can set its gap. The melt's height is fixed by an assumed volume for each oxide, which the added thickness mostly repeats.", "note": "This is one small glass. Its step scatters from glass to glass by 0.6 to 1.2 V, depending on the layer, so only the mean of many is a prediction. A state's shares are as the DFT code divides it among the atoms, and another division would give other shares.", "zero_of_the_shifts": "The blank only adds HfO₂ to HfO₂, which should shift nothing, yet its vacuum step lies 0.41 ± 0.05 V from that of the stack with no layer, for an unknown cause. So the zero of these shifts is unsure by about that much, and those from the blank were mostly more negative than the measured ones. This layer's mean shift is negative from the blank and positive from the stack with no layer, so the calculation doesn't show which way it moves a threshold.", "threshold_shift_of_all_cells_V": {"mean": -0.252, "standard_error": 0.07, "cells": 127, "mean_from_the_stack_with_no_layer": 0.148}, "r2SCAN": {"vacuum_step_hafnia_less_silica_eV": -2.075, "slab_gap_eV": 3.331, "highest_filled_state_shares": {"O": 0.96, "Si": 0.0, "Hf": 0.01, "Nb": 0.01, "Zr": 0.02}, "lowest_empty_state_shares": {"O": 0.33, "Si": 0.0, "Hf": 0.06, "Nb": 0.59, "Zr": 0.03}, "threshold_shift_V": 0.617, "largest_force_left_eV_per_angstrom": 0.11, "dopants": {"Nb": {"effective_coordination_number": 4.91, "oxygen_bond_angstrom": 1.927, "share_of_its_oxygens_on_Si": 0.15, "share_of_its_oxygens_on_Hf": 0.46}, "Zr": {"effective_coordination_number": 5.13, "oxygen_bond_angstrom": 2.068, "share_of_its_oxygens_on_Si": 0.15, "share_of_its_oxygens_on_Hf": 0.52}}, "Si_O_Si_bridges": 45, "oxygens_on_one_Si": 6, "O_O_bonds": 0}, "structure_from_the_learned_potentials": {"cell_angstrom": [10.5, 10.5, 31.0], "elements": "O O O O O O O O O Si O O Si Si O Si Si Si O O O O O O O Si O O O O O Si O O O O O O O O O O Si Si Si O Si O O O Si O O O Si Si O O Si Si Si O Si O Si Si O O Si O Si Si O Hf O O O O O O O Hf Hf O O O Hf Hf O Hf O O O Hf Hf O Hf O O O Hf O O O O O O Hf O O O O Hf O O Hf O Hf Hf O O O O Hf O Hf O O O O O Hf O Hf Hf O Hf Hf O Hf O Hf O O O Nb O O O O Zr O Nb O O Zr Zr Nb O Zr O O O O O O O O O O O O O O O Zr O Zr Nb O Nb O Nb", "tags": "100100010010101110101101110110001101111000110010000000101110111110110000222121121221112121122211111112121211212221111122122112111222221221222122111111111111111111111111111111111111111", "positions_angstrom": [[4.101, 0.5, 9.576], [7.977, 2.748, 6.924], [0.426, 9.484, 7.506], [1.527, 3.022, 14.677], [2.584, 2.646, 5.796], [4.185, 0.449, 6.257], [9.515, 9.741, 5.319], [1.616, 5.656, 9.941], [2.039, 4.202, 7.822], [7.746, 1.691, 8.119], [8.167, 0.495, 11.624], [6.371, 1.012, 7.662], [2.639, 1.117, 9.569], [0.568, 9.525, 5.879], [3.691, 3.151, 12.952], [5.322, 5.156, 9.74], [1.559, 5.946, 11.535], [9.56, 9.828, 8.294], [6.31, 10.035, 10.364], [1.297, 8.131, 5.382], [8.549, 6.099, 10.209], [1.656, 0.206, 10.508], [8.597, 4.931, 5.682], [10.381, 9.799, 12.247], [7.375, 2.013, 9.686], [2.426, 3.931, 13.637], [0.085, 3.268, 6.294], [8.408, 8.216, 11.809], [5.526, 6.442, 10.704], [8.351, 9.051, 7.538], [9.152, 0.88, 8.124], [5.559, 10.349, 6.915], [8.349, 8.978, 18.242], [0.114, 6.663, 11.803], [2.138, 6.81, 7.558], [2.98, 2.431, 10.497], [9.54, 9.448, 9.837], [5.544, 1.686, 11.653], [1.547, 4.596, 12.448], [9.245, 4.48, 8.266], [2.243, 1.184, 7.948], [7.773, 6.522, 7.633], [8.962, 6.681, 11.678], [1.376, 10.367, 12.099], [9.147, 3.828, 6.758], [1.614, 5.299, 5.499], [4.28, 2.747, 11.474], [8.038, 7.598, 5.296], [1.598, 0.23, 5.546], [6.657, 4.666, 8.893], [1.607, 3.85, 6.304], [4.051, 5.562, 8.816], [10.165, 6.702, 6.662], [6.602, 9.758, 5.775], [6.814, 1.007, 10.852], [1.216, 6.734, 6.223], [5.476, 8.98, 18.468], [5.231, 7.987, 12.725], [4.915, 9.641, 9.668], [2.69, 1.112, 6.379], [4.432, 7.376, 11.49], [2.992, 6.677, 11.879], [9.052, 9.636, 11.375], [2.325, 9.371, 12.939], [0.906, 1.523, 14.477], [8.066, 5.465, 8.814], [4.971, 3.991, 10.768], [7.94, 3.095, 13.739], [8.619, 6.443, 6.26], [5.19, 9.317, 8.147], [2.451, 5.576, 8.57], [8.099, 9.102, 5.926], [5.564, 3.985, 23.886], [4.095, 7.486, 25.274], [2.799, 2.239, 25.649], [4.289, 5.691, 21.826], [5.241, 9.235, 25.699], [4.71, 4.013, 20.014], [9.795, 4.281, 20.041], [8.094, 3.987, 23.696], [7.257, 10.33, 14.034], [6.681, 5.735, 24.177], [1.43, 2.239, 24.174], [1.737, 2.06, 21.752], [7.008, 7.657, 20.198], [4.271, 2.236, 21.745], [1.432, 9.237, 24.171], [0.542, 5.843, 20.338], [10.492, 2.235, 25.7], [3.161, 0.486, 21.503], [4.577, 7.376, 20.062], [2.8, 9.24, 25.646], [2.798, 5.742, 25.648], [4.094, 0.486, 25.276], [8.472, 4.074, 21.674], [7.398, 0.484, 19.95], [3.218, 3.968, 21.519], [2.014, 7.417, 19.843], [1.426, 2.034, 18.351], [7.245, 3.908, 20.098], [6.956, 7.733, 17.767], [2.844, 7.487, 23.689], [1.742, 9.211, 21.972], [5.239, 5.735, 25.699], [9.816, 1.428, 14.638], [8.049, 5.738, 25.653], [7.005, 2.195, 22.043], [5.859, 2.274, 20.326], [0.314, 3.988, 23.887], [3.745, 1.112, 17.291], [0.315, 7.488, 23.886], [10.493, 9.237, 25.699], [9.345, 7.487, 25.279], [4.313, 3.94, 16.631], [9.55, 2.374, 21.753], [5.947, 5.648, 20.256], [9.541, 9.274, 21.828], [8.825, 0.374, 18.332], [4.093, 3.985, 25.277], [8.095, 0.487, 23.694], [6.961, 9.356, 22.011], [8.051, 2.239, 25.654], [8.096, 7.486, 23.695], [0.397, 2.532, 20.06], [1.711, 5.868, 22.022], [6.682, 2.238, 24.179], [7.33, 5.848, 18.555], [9.302, 2.403, 18.547], [1.801, 4.147, 20.103], [2.844, 0.488, 23.69], [5.566, 0.488, 23.887], [9.347, 0.486, 25.278], [0.316, 0.487, 23.883], [1.43, 5.739, 24.173], [3.176, 7.382, 21.624], [5.241, 2.236, 25.704], [6.682, 9.237, 24.176], [8.514, 0.576, 21.65], [5.568, 7.486, 23.886], [9.344, 3.986, 25.28], [8.05, 9.24, 25.652], [8.473, 7.574, 21.6], [2.842, 3.988, 23.692], [10.492, 5.738, 25.701], [9.93, 7.529, 20.054], [8.061, 4.76, 14.468], [5.101, 6.507, 17.462], [2.61, 6.143, 17.21], [4.295, 9.157, 21.775], [9.834, 5.184, 14.868], [0.552, 9.235, 20.26], [1.584, 0.459, 15.572], [5.092, 2.285, 16.807], [6.178, 2.298, 18.275], [6.897, 7.953, 15.832], [0.956, 5.835, 15.976], [3.486, 7.593, 18.203], [1.938, 0.417, 17.663], [2.286, 10.39, 19.699], [2.616, 9.005, 14.913], [0.258, 10.042, 18.056], [10.065, 0.542, 20.195], [4.052, 7.466, 15.121], [9.564, 5.839, 21.878], [4.394, 9.986, 14.938], [6.042, 1.99, 15.252], [6.994, 5.719, 21.989], [8.206, 5.843, 12.839], [2.727, 9.093, 17.167], [2.801, 5.121, 14.708], [7.916, 4.065, 16.3], [8.041, 0.788, 16.562], [1.389, 1.254, 12.952], [4.049, 8.531, 10.412], [10.317, 5.432, 17.697], [5.834, 8.838, 14.405], [1.131, 7.607, 15.302], [8.653, 4.324, 18.106], [7.87, 1.344, 14.815], [6.045, 5.378, 14.851], [5.703, 9.217, 20.409], [4.854, 0.454, 20.194], [4.497, 5.723, 15.774]]}, "structure_after_r2SCAN": {"cell_angstrom": [10.5, 10.5, 31.0], "elements": "O O O O O O O O O Si O O Si Si O Si Si Si O O O O O O O Si O O O O O Si O O O O O O O O O O Si Si Si O Si O O O Si O O O Si Si O O Si Si Si O Si O Si Si O O Si O Si Si O Hf O O O O O O O Hf Hf O O O Hf Hf O Hf O O O Hf Hf O Hf O O O Hf O O O O O O Hf O O O O Hf O O Hf O Hf Hf O O O O Hf O Hf O O O O O Hf O Hf Hf O Hf Hf O Hf O Hf O O O Nb O O O O Zr O Nb O O Zr Zr Nb O Zr O O O O O O O O O O O O O O O Zr O Zr Nb O Nb O Nb", "tags": "100100010010101110101101110110001101111000110010000000101110111110110000222121121221112121122211111112121211212221111122122112111222221221222122111111111111111111111111111111111111111", "positions_angstrom": [[4.186, 0.586, 9.53], [7.977, 2.748, 6.924], [0.426, 9.484, 7.506], [1.707, 3.113, 14.649], [2.584, 2.646, 5.796], [4.185, 0.449, 6.257], [9.515, 9.741, 5.319], [1.626, 5.636, 9.938], [2.039, 4.202, 7.822], [7.746, 1.691, 8.119], [8.25, 0.557, 11.574], [6.371, 1.012, 7.662], [2.706, 1.168, 9.539], [0.568, 9.525, 5.879], [3.805, 3.19, 12.934], [5.337, 5.193, 9.719], [1.623, 5.993, 11.51], [9.56, 9.828, 8.294], [6.368, 10.077, 10.346], [1.297, 8.131, 5.382], [8.593, 6.154, 10.175], [1.737, 0.24, 10.46], [8.597, 4.931, 5.682], [10.478, 9.902, 12.228], [7.391, 2.062, 9.667], [2.585, 4.022, 13.601], [0.085, 3.268, 6.294], [8.494, 8.279, 11.831], [5.567, 6.522, 10.608], [8.351, 9.051, 7.538], [9.152, 0.88, 8.124], [5.559, 10.349, 6.915], [8.763, 9.092, 17.983], [0.2, 6.753, 11.754], [2.138, 6.81, 7.558], [3.057, 2.482, 10.469], [9.596, 9.444, 9.835], [5.613, 1.724, 11.639], [1.635, 4.669, 12.458], [9.245, 4.48, 8.266], [2.243, 1.184, 7.948], [7.773, 6.522, 7.633], [9.055, 6.751, 11.618], [1.487, 10.429, 12.048], [9.147, 3.828, 6.758], [1.614, 5.299, 5.499], [4.358, 2.786, 11.448], [8.038, 7.598, 5.296], [1.598, 0.23, 5.546], [6.657, 4.666, 8.893], [1.607, 3.85, 6.304], [4.051, 5.562, 8.816], [10.165, 6.702, 6.662], [6.602, 9.758, 5.775], [6.874, 1.048, 10.833], [1.216, 6.734, 6.223], [5.883, 9.129, 18.257], [5.314, 7.985, 12.665], [4.961, 9.707, 9.656], [2.69, 1.112, 6.379], [4.484, 7.431, 11.428], [3.057, 6.721, 11.82], [9.144, 9.695, 11.37], [2.463, 9.438, 12.858], [1.167, 1.594, 14.411], [8.066, 5.465, 8.814], [5.027, 4.071, 10.804], [8.31, 3.133, 13.64], [8.619, 6.443, 6.26], [5.19, 9.317, 8.147], [2.451, 5.576, 8.57], [8.099, 9.102, 5.926], [5.978, 4.158, 23.665], [4.508, 7.658, 25.052], [3.212, 2.411, 25.427], [4.685, 5.855, 21.609], [5.654, 9.408, 25.478], [5.109, 4.167, 19.82], [10.188, 4.4, 19.853], [8.507, 4.159, 23.475], [7.582, 10.308, 13.945], [7.094, 5.908, 23.956], [1.844, 2.411, 23.952], [2.153, 2.231, 21.542], [7.412, 7.828, 19.982], [4.675, 2.403, 21.548], [1.845, 9.41, 23.95], [0.919, 5.99, 20.081], [10.906, 2.408, 25.479], [3.577, 0.643, 21.303], [4.973, 7.542, 19.863], [3.213, 9.412, 25.425], [3.211, 5.914, 25.426], [4.508, 0.658, 25.055], [8.871, 4.222, 21.456], [7.812, 0.626, 19.732], [3.608, 4.13, 21.299], [2.405, 7.587, 19.634], [1.834, 2.184, 18.142], [7.651, 4.046, 19.862], [7.354, 7.854, 17.573], [3.258, 7.66, 23.468], [2.152, 9.382, 21.771], [5.653, 5.907, 25.478], [10.096, 1.421, 14.632], [8.462, 5.911, 25.431], [7.417, 2.363, 21.826], [6.248, 2.428, 20.125], [0.728, 4.16, 23.666], [4.156, 1.166, 17.113], [0.729, 7.66, 23.665], [10.906, 9.41, 25.478], [9.759, 7.659, 25.058], [4.571, 3.975, 16.466], [9.959, 2.53, 21.557], [6.328, 5.8, 20.036], [9.945, 9.426, 21.624], [9.204, 0.492, 18.122], [4.507, 4.157, 25.056], [8.508, 0.659, 23.473], [7.362, 9.525, 21.793], [8.464, 2.411, 25.432], [8.509, 7.658, 23.473], [0.8, 2.676, 19.848], [2.103, 6.03, 21.792], [7.095, 2.41, 23.958], [7.747, 6.004, 18.383], [9.72, 2.521, 18.329], [2.193, 4.301, 19.887], [3.258, 0.66, 23.469], [5.98, 0.66, 23.665], [9.76, 0.658, 25.056], [0.729, 0.659, 23.661], [1.843, 5.911, 23.952], [3.562, 7.541, 21.407], [5.654, 2.408, 25.482], [7.096, 9.409, 23.955], [8.924, 0.732, 21.436], [5.982, 7.658, 23.664], [9.758, 4.159, 25.059], [8.463, 9.412, 25.43], [8.88, 7.73, 21.375], [3.255, 4.16, 23.471], [10.905, 5.91, 25.48], [10.32, 7.694, 19.843], [8.32, 4.801, 14.39], [5.465, 6.532, 17.378], [2.933, 6.226, 17.111], [4.703, 9.307, 21.568], [10.059, 5.318, 14.847], [0.944, 9.39, 20.057], [1.94, 0.552, 15.447], [5.459, 2.371, 16.61], [6.524, 2.448, 18.087], [7.236, 7.939, 15.643], [1.257, 5.961, 15.878], [3.861, 7.703, 18.005], [2.342, 0.544, 17.516], [2.701, 10.543, 19.516], [2.93, 9.107, 14.796], [0.652, 10.166, 17.9], [10.468, 0.697, 20.01], [4.347, 7.545, 15.119], [9.963, 5.993, 21.649], [4.726, 10.037, 14.737], [6.319, 2.057, 15.004], [7.393, 5.875, 21.759], [8.364, 5.875, 12.781], [3.075, 9.211, 17.017], [3.041, 5.223, 14.619], [8.136, 4.105, 16.208], [8.227, 0.931, 16.46], [1.571, 1.332, 12.87], [4.074, 8.634, 10.427], [10.678, 5.576, 17.637], [6.141, 8.839, 14.239], [1.436, 7.724, 15.219], [9.001, 4.422, 17.956], [8.151, 1.374, 14.672], [6.303, 5.41, 14.741], [6.094, 9.364, 20.187], [5.257, 0.612, 19.998], [4.786, 5.774, 15.691]]}, "run_times": ["melt and quench of 2 cells with the learned potential PET-MAD, 64 runs (183 atoms): 2,606 to 5,944 s each on 4 vCPUs (AMD EPYC, Intel Xeon).", "r²SCAN relaxation, 127 runs (183 atoms): 111 to 763 s each on 16 vCPUs (AMD EPYC, Intel Xeon).", "HSE06 single point, 4 runs (183 atoms): 611 to 882 s each on 16 vCPUs (AMD EPYC, Intel Xeon)."]}